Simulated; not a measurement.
{"step": "N2H4* → NH2NH* + H*", "covered_by": "CO*, 10 in the cell, or 9.0 a nm²", "face": "Mo(321)", "about": "Part of a network of reactions for the thermal atomic layer deposition of Mo on itself. The slab was cut from the crystal at rev-vdW-DF2's lattice (a = 3.149 Å), and is 8.2 Å thick, with its lowest 45% of atoms held. It has narrow (110) terraces, between close-packed steps. In rev-vdW-DF2's tests of this slab with Cl, CO and an adatom, a finer k-mesh than the energies' moved an energy of adsorption by up to 0.02 eV (0.9%), a wider cell (where the site was the same) by 0.010 eV (0.5%), and more held layers by 0.007 eV (0.4%), where the percentages are of those energies' mean size.", "method": "Plane-wave PAW DFT in our DFT code. rev-vdW-DF2 made the structures and vibrations, from starts that learned potentials proposed, and r²SCAN+rVV10, optB88-vdW and RPBE are single points on those structures. optB88-vdW is close kin to rev-vdW-DF2, so their agreement shows little. RPBE has no dispersion, so it binds large fragments too weakly, to the slab and to each other. A star marks what is adsorbed. Energies are electronic, with no zero-point energy unless they say so. PET-MAD ran with D3 dispersion. The slab is Mo66, with its lowest 30 atoms held, in a cell of 1.11 nm² by 25 Å, with a dipole correction. Its k-mesh is 2×2 shifted for structures and 3×3 for energies, which are extrapolated from a Gaussian smearing of 0.2 eV. Each energy had a search for lower electronic states. rev-vdW-DF2's also tested for a magnet, and the other methods have spin only where it found one. In a bond or a structure the slab's atoms are marked (s) and the layer's (l), and z is from the slab's highest atom under the layer alone. Atoms count as bonded within 1.22 times the sum of their covalent radii plus 0.1 Å, and hollows of different stacking aren't told apart. Wavenumbers are with the slab held still, so by the reduced mass the stretch of a bond to one of its atoms is too low, by up to about half where that atom is much the lighter. The layer is held still too, so the stretch of a heavy atom's bond to one of its light atoms can be several times too low. The layer's copies are spectators, and whatever the equation names is added to them. Every structure has that same count, which stay whole on the slab but are arranged anew, and its energy is taken against the layer alone, as its own search arranged it, which needn't be the lowest way. What is added can squeeze the spectators into the rest of a small cell, which can cost more than on a wide face at this coverage. Only a metal atom that is added, bare or in a complex, may bond to spectators, and not if one of its ligands is their like. Any other bond to one counts as another species, and so as another step. Whether such a layer would form, or last at a process's temperature, isn't tested here. Each reactant and product is at its lowest found, in a cell of its own with the whole layer.", "the_layer_alone_in_rev-vdW-DF2": {"copies_by_their_bonds": {"C to 4 Mo; O to 1 Mo": 3, "C to 3 Mo; O to 2 Mo": 2, "C to 1 Mo": 2, "C to 2 Mo; O to 1 Mo": 1, "C to 3 Mo": 1, "C to 3 Mo; O to 1 Mo": 1}}, "search": "The learned potential PET-MAD began 18 scans and 40 guesses with the bonds half made, tried tops in 112 further arrangements of the spectators, and refined the lowest. Another search began from a low pose of N2H4* that DFT had relaxed. DFT tried only the lowest few paths, and a lower one may exist. Moves between sites, of the spectators too, are taken to be faster than the step.", "known_errors": ["Against 15 barriers of small molecules on Ru, Rh, Ir and NiAl, derived from measurements (three are those of functionals that match molecular beams, one of them RPBE), the mean absolute error was 0.41 eV (46% of the mean size) in rev-vdW-DF2, 0.50 (55%) in r²SCAN+rVV10, 0.35 (39%) in optB88-vdW and 0.16 (18%) in RPBE. On average rev-vdW-DF2 put the 7 from the gas 0.56 eV (77%) too low, the 5 splittings on the surface 0.29 eV (31%) too low and the 3 recombinations 0.28 eV (22%) too high. In rev-vdW-DF2, 29 differences between them of over 0.2 eV (0.87 on average) were 58% off, and 86% had the right sign. So rev-vdW-DF2 missed our pass mark (0.2 eV and 25%, with differences under 50% off and 85% right in sign). RPBE met it. Trends between faces are barely tested. No measured case had a halogen, a precursor or a large ligand, or was on Mo or a silicide.", "That check is of clean faces. Among spectators only two values were checked, water's binding among O on Ru and CO's barrier to burning among O on Rh (with 0.44 of a layer, against the measured 0.5), and the mean absolute error was 0.18 eV (20% of the mean size) in rev-vdW-DF2, 0.33 (37%) in r²SCAN+rVV10, 0.18 (21%) in optB88-vdW and 0.27 (30%) in RPBE. These are too few for a pass.", "A lower arrangement may exist. A fragment that is no step's reactant has seldom had such a start.", "Of 161 random states and tops on covered faces, a search twice as long from another seed found one lower by over 0.1 eV for 29 (18%), by 1.12 eV at most, and only a higher one for 25. It found one for 1 of the 2 that had none.", "In 14 random cases with no spin in the narrower cells, VASP's r²SCAN+rVV10 gave the saddles' heights over their two ends within 0.008 eV of this program's on average (1.0% of their mean size), and 0.04 eV at worst."], "outcome": "The top is a saddle that was converged on DFT's forces, with a negative curvature along its mode. DFT relaxations from its two sides gave the structures before and after it. Those could stop at 0.05 eV/Å, so either may be a shelf and no true minimum.", "top_above_the_reactants_eV": {"covered": {"rev-vdW-DF2": 1.21, "r²SCAN+rVV10": 1.31, "optB88-vdW": 1.29, "RPBE": 1.31, "range": "0.10 eV, 8% of their mean size (0.10 eV without RPBE)"}, "clean": {"rev-vdW-DF2": 0.6, "r²SCAN+rVV10": 0.65, "optB88-vdW": 0.66, "RPBE": 0.81}}, "top_above_the_free_molecule_eV": {"covered": {"r²SCAN+rVV10": -1.19, "optB88-vdW": -1.07, "RPBE": 0.04, "signs": "differ, but only by RPBE's"}, "clean": {"rev-vdW-DF2": -1.28, "r²SCAN+rVV10": -1.41, "optB88-vdW": -1.2, "RPBE": -0.33}}, "top_above_the_products_eV": {"covered": {"rev-vdW-DF2": 1.54, "r²SCAN+rVV10": 1.51, "optB88-vdW": 1.5, "RPBE": 1.16, "range": "0.38 eV, 27% of their mean size (0.04 eV without RPBE)"}, "clean": {"rev-vdW-DF2": 1.73, "r²SCAN+rVV10": 1.89, "optB88-vdW": 1.8, "RPBE": 1.84}}, "reaction_energy_eV": {"covered": {"rev-vdW-DF2": -0.34, "r²SCAN+rVV10": -0.2, "optB88-vdW": -0.21, "RPBE": 0.15, "range": "0.49 eV, 218% of their mean size (0.14 eV without RPBE)", "signs": "differ, but only by RPBE's"}, "clean": {"rev-vdW-DF2": -1.14, "r²SCAN+rVV10": -1.24, "optB88-vdW": -1.15, "RPBE": -1.03}}, "rise_of_the_top_from_the_clean_face_eV": {"r²SCAN+rVV10": 0.22, "optB88-vdW": 0.13, "RPBE": 0.37, "signs": "agree"}, "rates": {"about": "By transition-state theory, at kT/h over the highest in free energy of the top and the two sides, with no tunnelling, diffusion or count of equivalent paths. Where two fragments meet, a constant is per site, and is to be multiplied by both coverages. The adsorbate's atoms vibrate harmonically on a rigid slab, with imaginary modes and those under 50 cm⁻¹ raised to that, which understates the entropy of what is loosely bound. They leave out the layer's own vibrations and the entropy of its arrangements.", "°C": [200, 300, 400], "forward": {"rev-vdW-DF2_zero_point_change_to_the_top_eV": -0.21, "rev-vdW-DF2_prefactor_over_the_top_at_300_°C_per_s": "6.5e+12", "log10_rate_constant_per_s": {"rev-vdW-DF2": [2.1, 4.1, 5.4], "r²SCAN+rVV10": [1.0, 3.1, 4.6], "optB88-vdW": [1.2, 3.3, 4.8], "RPBE": [1.1, 3.2, 4.7], "range": [1.1, 1.0, 0.8], "range_without_RPBE": [1.1, 1.0, 0.8]}}, "backward": {"rev-vdW-DF2_zero_point_change_to_the_top_eV": -0.07, "rev-vdW-DF2_prefactor_over_the_top_at_300_°C_per_s": "2.2e+13", "log10_rate_constant_per_s": {"rev-vdW-DF2": [-2.4, 0.4, 2.4], "r²SCAN+rVV10": [-2.1, 0.7, 2.6], "optB88-vdW": [-2.0, 0.8, 2.7], "RPBE": [1.7, 3.8, 5.3], "range": [4.1, 3.4, 2.9], "range_without_RPBE": [0.4, 0.4, 0.3]}}, "from_the_gas": {"about": "Of an ideal gas that is trapped at every collision, and then either leaves or takes this step, on 15 sites a nm². It assumes a free way to where the path begins, which may be a ready hole in the layer, so the real chance may be orders of magnitude lower.", "collisions_per_site_and_s_at_10_Pa": [14000.0, 13000.0, 12000.0], "log10_chance_per_collision_if_the_way_in_is_free": {"rev-vdW-DF2": [0.0, 0.0, 0.0], "r²SCAN+rVV10": [0.0, 0.0, 0.0], "optB88-vdW": [0.0, 0.0, 0.0], "RPBE": [-4.3, -4.3, -4.3], "range": [4.3, 4.3, 4.3], "range_without_RPBE": [0.0, 0.0, 0.0]}}}, "in_rev-vdW-DF2": {"apart": {"N2H4*": "N to 1 Mo (×2)", "H*": "H to 3 Mo", "NH2NH*": "N to 2 Mo; N to 1 Mo"}, "along_the_path": {"before": {"eV_against_the_top_on_the_structures_mesh": -1.2, "parting_N4–H6_Å": 1.03, "bonded": "N to 1 Mo (×2)"}, "top": {"eV_against_the_top_on_the_structures_mesh": 0.0, "parting_N4–H6_Å": 1.48, "bonded": "N to 1 Mo (×2); H to 1 Mo"}, "after": {"eV_against_the_top_on_the_structures_mesh": -0.98, "parting_N4–H6_Å": 3.22, "bonded": "N to 1 Mo (×2); H to 3 Mo"}}, "at_the_top": {"bonds_to_the_slab_Å": {"N1–Mo(s)": [2.3], "N4–Mo(s)": [2.07], "H6–Mo(s)": [1.9]}, "own_bonds_Å": {"N1–H2": 1.03, "N1–H3": 1.03, "N1–N4": 1.44, "N4–H5": 1.03}, "bader_charge_e": -0.12, "bader_charges_e": {"N1": -0.72, "H2": 0.42, "H3": 0.42, "N4": -0.71, "H5": 0.41, "H6": 0.04}, "work_function_eV": {"the_layer_alone": 5.98, "with_it": 5.25}, "wavenumbers_cm-1": "1285i 161 225 293 378 473 609 702 811 935 1116 1214 1309 1409 1555 3240 3325 3359", "to_the_nearest_spectators_Å": ["H6–C(l) 2.06", "H3–O(l) 2.20", "N4–O(l) 3.01"]}}, "doubts": ["The barrier to getting through the layer from the gas has no estimate here, and may be what limits this step."], "notes_on_the_results": {"doubts": ["The top is taken against the reactant's rearranged layer too."]}, "run_times": ["a search for a fragment's layers with the learned potential PET-MAD (110 atoms): 4,876 s on 16 vCPUs (AMD EPYC).", "anneals by molecular dynamics, and relaxations with a learned potential, and not DFT (86 atoms): 76 s on one shared H100.", "relaxations with a learned potential, and not DFT (86 atoms): 1 s on one shared H100.", "rev-vdW-DF2 relaxation of a slab in our DFT code, 5 runs (86 atoms): 159 to 327 s each on 16 vCPUs (AMD EPYC, Intel Xeon).", "rev-vdW-DF2 single point on a slab in our DFT code, with a search for lower electronic states, 5 runs (86 to 92 atoms): 34 to 1,238 s each on 16 vCPUs (AMD EPYC, Intel Xeon).", "a search for a fragment's poses with the learned potential PET-MAD (72 atoms): 180 s on 16 vCPUs (AMD EPYC).", "a search for a step's saddles with the learned potential PET-MAD, 4 runs (72 to 92 atoms): 189 to 2,008 s each on 16 vCPUs (AMD EPYC, Intel Xeon).", "a search for a fragment's poses among spectators with the learned potential PET-MAD (92 atoms): 620 s on 16 vCPUs (AMD EPYC).", "rev-vdW-DF2 search for a saddle and its ends in our DFT code, with the learned potential PET-MAD choosing the steps, 3 runs (92 atoms): 699 to 1,479 s each on 16 vCPUs (AMD EPYC, Intel Xeon).", "r²SCAN+rVV10 single point on a slab in our DFT code, with a search for lower electronic states, 3 runs (86 to 92 atoms): 206 to 520 s each on 16 vCPUs (AMD EPYC, Intel Xeon).", "optB88-vdW single point on a slab in our DFT code, with a search for lower electronic states, 3 runs (86 to 92 atoms): 91 to 271 s each on 16 vCPUs (AMD EPYC, Intel Xeon).", "RPBE single point on a slab in our DFT code, with a search for lower electronic states, 3 runs (86 to 92 atoms): 72 to 81 s each on 16 vCPUs (AMD EPYC, Intel Xeon).", "rev-vdW-DF2 force constants of an adsorbate by finite differences in our DFT code (92 atoms): 997 s on 16 vCPUs (Intel Xeon)."]}